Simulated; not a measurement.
{"formula": "CuSCN", "space_group": "Pbca", "property": "the gap in a hybrid whose exact exchange follows the crystal's screening at every distance", "method": {"name": "a range-separated dielectric-dependent hybrid, starting from the crystal as relaxed in r²SCAN", "program": "dft", "run_in": "DD-RSH-CAM with spin–orbit coupling", "in_general": "DD-RSH-CAM (Chen et al., 2018, Phys. Rev. Materials 2, 073803) has full exact exchange at short range, and at long range a share 1/ε∞, by r²SCAN. Elements beyond Ni bring spin–orbit coupling, except beside some lanthanides. Zero-point motion is omitted. On 37 semiconductors without O or Cu, at measured cells, its mean error was 0.16 eV, and plain HSE06's 0.22. Many oxides' gaps are 0.5 to 1 eV too wide. The DFT code gives the permittivity, the screening and the levels. Our own scripts fit the range, and find the band edges, taking levels between the k-mesh's points from a like hybrid of shorter range.", "caveats": ["In our tests DD-RSH-CAM gives Cu₂O its measured gap, but makes those of CuCl, CuBr and CuI 0.5 to 0.8 eV too wide."]}, "notes": ["The DFT code calculated the crystal as relaxed in r²SCAN, with no atom moved, and made its orbitals self-consistent in the dielectric-dependent hybrid DD-RSH-CAM. Here its share of exact exchange falls from 100% at short range to 20.8% at long range, and the rest is PBE's. The share is half way down when two electrons are 0.38 Å apart.", "In our tests DD-RSH-CAM gives Cu₂O its measured gap, but makes those of CuCl, CuBr and CuI 0.5 to 0.8 eV too wide."], "caution": "Some of these results are doubtful; see the notes after them.", "values": {"band_gap_by_DD-RSH-CAM_in_eV": 4.9, "excess_of_the_least_direct_gap_over_the_band_gap_by_DD-RSH-CAM_in_eV": 0, "electronic_permittivity_by_r²SCAN": 4.82, "inverse_range_of_the_screening_in_Å⁻¹": 1.26}, "structure": {"cell": {"a": 6.581, "b": 10.969, "c": 7.146}, "sites": [["Cu", "8c", 0.1411, 0.1858, 0.1534], ["C", "8c", 0.1379, 0.5755, 0.7956], ["N", "8c", 0.1186, 0.0221, 0.2336], ["S", "8c", 0.1698, 0.7149, 0.8814]], "relaxed_in": "r²SCAN", "starting_structure": "a calculated one from the Materials Project"}, "notes_on_the_results": {"notes": ["The share at long range is the inverse of the electronic permittivity, which by perturbation theory in r²SCAN is 4.82, the mean of the principal values 3.96, 4.24 and 6.26. One share is a rough description of screening that differs so much by direction.", "The inverse range, μ = 1.26 Å⁻¹, is fitted to the screening, as calculated at 1168 wavevectors in the random-phase approximation on r²SCAN's bands.", "Band gap in DD-RSH-CAM, with spin–orbit coupling: 4.90 eV, direct, at Γ. Without the coupling the band gap is the same. The change that the coupling makes was found on a coarser k-mesh."]}, "run_times": {"this_calculation": ["r²SCAN DFPT permittivity and Born charges with their ground state (32 atoms, 36 k-points, further k-points of its own for the field's response): 28 s on 16 vCPUs (Intel Xeon).", "RPA@r²SCAN dielectric matrix at one q-point with its ground state (32 atoms, 2 k-points, 2,152 empty bands, 100 eV screening cutoff): 66 s on 16 vCPUs (AMD EPYC).", "DD-RSH-CAM single point (32 atoms, 24 k-points): 71 s on 32 vCPUs (AMD EPYC).", "DD-RSH-CAM single point (32 atoms, 8 k-points): 71 s on 16 vCPUs (AMD EPYC).", "DD-RSH-CAM's screened stand-in single point with band energies (32 atoms, 24 k-points, bands at 5 k-points): 2.5 min on 32 vCPUs (AMD EPYC).", "DD-RSH-CAM's screened stand-in single point with band energies (32 atoms, 8 k-points, bands at 5 k-points): 2.1 min on 16 vCPUs (AMD EPYC).", "r²SCAN+SOC single point with band energies (32 atoms, 18 k-points, with a search for the band edges over many further k-points): 27 s on 16 vCPUs (AMD EPYC).", "DD-RSH-CAM+SOC single point (32 atoms, 8 k-points): 11 min on 32 vCPUs (AMD EPYC).", "DD-RSH-CAM's screened stand-in+SOC single point with band energies (32 atoms, 8 k-points, bands at 1 k-point): 7.8 min on 32 vCPUs (AMD EPYC).", "Together these used 13 vCPU-hours."]}}